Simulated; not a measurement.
{"formula": "YScGe2O7", "space_group": "C2", "property": "spontaneous polarisation and its reversal", "method": {"name": "r²SCAN, by the Berry phase along a path from a relaxed non-polar structure, at 0 K", "program": "The DFT code, with our own scripts for that structure, the path, the branch and the barrier", "known_error": "The error of these figures isn't known, since our tests against measurement counted no such run."}, "notes": ["Of two far references that were found, DFT was given only the one that a learned potential, PET-OMat, chose after relaxing each itself. No value here is the potential's.", "References were sought only in the crystal's primitive cell. An antipolar order that needs a larger cell wasn't tried, and could lie far lower, even below the crystal.", "The search can miss a real ferroelectric, as in our tests it did NaNO₂, which reverses by turning its groups.", "The remaining notes are on the crystal's structure and ground state.", "The gap in r²SCAN is typically 20 to 30% too narrow, by our tests."], "caution": "Some of these results are doubtful; see the notes after them.", "values": {"spontaneous_polarisation_μC_per_cm2": null, "switching_barrier_upper_bound_meV_per_atom": null, "polar_well_depth_upper_bound_meV_per_atom": null, "ideal_switching_field_upper_bound_MV_per_cm": null}, "structure": {"cell": {"a": 6.824, "b": 8.824, "c": 4.885, "beta": 101.49}, "sites": [["Y", "2a", 0, 0, 0], ["Sc", "2a", 0, 0.6088, 0], ["Ge", "4c", 0.2279, 0.292, 0.4137], ["O", "2b", 0, 0.2335, 0.5], ["O", "4c", 0.1023, 0.7995, 0.2692], ["O", "4c", 0.214, 0.4584, 0.2174], ["O", "4c", 0.2384, 0.6359, 0.7938]], "relaxed_in": "r²SCAN", "starting_structure": "a calculated one from the Alexandria database"}, "ground_state": {"method": "r²SCAN", "program": "dft", "energy_above_hull_meV_per_atom": 7, "magnetic_order": "none"}, "notes_on_the_results": {"notes": ["This run failed a check, so its figures are only in these notes, as calculated, and aren't given as values. The route that was found is so long and so high that it says little of the crystal's own polarisation.", "The polarisation came out as 139 μC/cm², along −b. The polarisation is the change from the reference, a non-polar structure halfway to the reversed crystal, on the one branch that the Berry phase follows over 10 points of a path from there to the crystal, which are interpolated and not relaxed. It is the charge that this route carries, and one that moves other atoms, or turns whole molecules, can give another size or the opposite sign.", "Relaxed with its symmetry held, the reference has space group C2/m, and came out 477 meV per atom above the crystal.", "With its own axes and origin, it has a = 7.679 Å, b = 6.689 Å, c = 4.978 Å and beta = 96.05°, with Y at 2a (0, 0, 0), Sc at 2b (0, 0.5, 0), Ge at 4f (0.25, 0.25, 0.5), O at 2c (0, 0, 0.5), O at 4i (0.3315, 0, 0.3564) and O at 8j (0.1446, 0.2844, 0.1781).", "From the reference to the crystal, the crystal's sites move along the polarisation by Y +1.29, Sc +0.33, Ge +0.92, O1 −0.77, O2 +0.55, O3 −0.25 and O4 +0.09 Å, measured from the mean of the O atoms.", "Barrier to reversal: at most 551 meV per atom, at 53% of the way from the crystal to the reference. The points between the two are interpolated and not relaxed, so the hump may be far smaller or absent on a better path, and another route could be easier. Without the hump, the barrier would be the reference's own height.", "Ideal switching field: at most 222 MV/cm, from the path's steepest slope of the energy against the polarisation, with the whole crystal turning over at once. Real crystals switch at far lower fields, by moving the walls between domains, if they don't break down first.", "The path has a gap at every point that was calculated, and the reference's is 1.80 eV.", "The search found only far references, which take a large shear, or a shift of over 1.2 Å for some atom or 0.56 Å as a root mean square. A real crystal may well not switch by so long a route.", "A path with a barrier of over 300 meV per atom doesn't show that a field could reverse the crystal."]}, "run_times": {"this_property": ["The learned potential PET-OMat, screening of polarisation-switching paths (11 atoms, 2 paths): 14 s on 4 vCPUs (AMD EPYC).", "r²SCAN relaxation, 2 runs (11 atoms, 75 k-points): 5 s (2 steps) and 13 s (11 steps) on 4 vCPUs (AMD EPYC).", "r²SCAN single point (11 atoms, 320 k-points): 9 s on 4 vCPUs (AMD EPYC).", "r²SCAN single point with band energies, 2 runs (11 atoms, 75 k-points): 4 s (bands at 5 k-points) and 7 s (bands at 114 k-points) on 4 vCPUs (AMD EPYC).", "r²SCAN single point with Berry-phase polarisation, 10 runs (11 atoms, 7×7×7 k-mesh): 12 to 16 s each on 4 vCPUs (AMD EPYC), summing to 2.4 min.", "Together these used 13 vCPU-minutes."]}}